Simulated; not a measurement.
{"formula": "Mg2IrGa6", "space_group": "P-3m1", "property": "relaxed structure and formation energy", "method": {"name": "r²SCAN", "program": "dft", "known_error": "On alloys and other crystals with few anions or none in our tests, it missed measured formation enthalpies by 0.05 eV per atom and volumes by 1.5% on average. Its competing phases and elements may have used any of our builds. Put on one zero, their energies agreed within 0.13 meV per atom in nine of ten, but about one magnetic run in fifty ended in another state."}, "notes": ["A learned potential took the relaxation's first steps, and DFT finished it. No distortion of lower symmetry was looked for, except any that an order of spins or orbitals brings, so the crystal may be unstable against one.", "The values with spin–orbit coupling rest on a further run, with no atom moved. All the others leave it out.", "The hull is built from a list of measured and predicted phases of these elements, in the same method. Most of those were relaxed by a learned potential and then loosely by DFT, which in a few left the potential's cell as it was.", "In our tests the cohesive energies of 22 transition metals missed by 0.4 eV per atom on average, and a compound carries its elements' errors in proportion.", "The states at the Fermi level are averaged over about 0.1 eV.", "The formation energy is relative to hcp Mg, fcc Ir and α-Ga.", "Our list of phases has no other structure of this formula, so none was compared."], "values": {"formation_energy_eV_per_atom": -0.231, "energy_above_hull_meV_per_atom": 68, "cohesive_energy_eV_per_atom": 3.3, "band_gap_eV": 0.0, "states_at_fermi_level_per_eV_per_atom": 0.27, "unenhanced_sommerfeld_coefficient_mJ_per_K2_per_mol_of_atoms": 0.65, "density_g_per_cm3": 7.12, "volume_Å3_per_atom": 17.08, "magnetic_order": "none", "formation_energy_with_spin_orbit_eV_per_atom": -0.228, "band_gap_with_spin_orbit_eV": 0.0, "states_at_fermi_level_with_spin_orbit_per_eV_per_atom": 0.3, "dimensions_of_bonding": 3, "is_polar": false, "nearest_neighbours_Å": {"Ir–Ga": 2.59, "Mg–Ga": 2.94}, "neighbours": {"Mg": "9 Ga (3 at 2.94 and 6 at 3.11 Å), 3 Ir at 3.11 Å and 3 Mg at 3.21 Å", "Ir": "6 Ga at 2.59 Å and 6 Mg at 3.11 Å [icosahedron]", "Ga": "1 Ir at 2.59 Å, 6 Ga (2 at 2.62, 2 at 2.65 and 2 at 2.71 Å) and 3 Mg (1 at 2.94 and 2 at 3.11 Å)"}, "lowest_mixture_of_other_formulas": [{"formula": "Mg2Ga5", "space_group": "I4/mmm", "share_of_atoms": 0.489, "formation_energy_eV_per_atom": -0.137, "structure_is_from": "the Materials Project"}, {"formula": "MgIrGa2", "space_group": "P2_1/c", "share_of_atoms": 0.33, "formation_energy_eV_per_atom": -0.549, "structure_is_by_analogy": true}, {"formula": "Ir3Ga16", "space_group": "Ccce", "share_of_atoms": 0.181, "formation_energy_eV_per_atom": -0.278, "structure_is_by_analogy": true}], "energy_above_that_mixture_meV_per_atom": 68}, "structure": {"cell": {"a": 5.323, "c": 6.266}, "sites": [["Mg", "2d", "1/3", "2/3", 0.0732], ["Ir", "1a", 0, 0, 0], ["Ga", "6i", 0.1694, 0.8306, 0.6707]], "relaxed_in": "r²SCAN", "before_relaxation": {"source": "a calculated one from the Alexandria database", "space_group": "P-3m1", "cell": {"a": 5.357, "c": 6.43}, "sites": [["Mg", "2d", "1/3", "2/3", 0.0751], ["Ir", "1a", 0, 0, 0], ["Ga", "6i", 0.1695, 0.8305, 0.6741]]}}, "notes_on_the_results": {"notes": ["No lower state came from starting with parallel or opposed spins."]}, "run_times": {"relaxation_and_ground_state": ["The learned potential PET-MAD, first guess at the structure, which DFT may not use (9 atoms): 11 s on 4 vCPUs (Intel Xeon).", "r²SCAN single point, 5 runs (9 atoms): from 9 s (72 k-points, spin-polarised) to 20 s (800 k-points) on 4 vCPUs (AMD EPYC), summing to 66 s.", "r²SCAN single point, 3 runs (18 atoms, 144 k-points, spin-polarised, light settings): 6 to 12 s each on 16 vCPUs (AMD EPYC), summing to 29 s.", "r²SCAN relaxation, 2 runs (9 atoms): 7 s (288 k-points, 5 steps) and 12 s (800 k-points, 4 steps) on 16 vCPUs (AMD EPYC).", "r²SCAN single point with band energies (9 atoms, 448 k-points, bands at 189 k-points): 7 s on 16 vCPUs (AMD EPYC).", "r²SCAN single point with density of states (9 atoms, 144 k-points, 1,152-point k-mesh for the density of states): 15 s on 4 vCPUs (AMD EPYC).", "r²SCAN+SOC single point with density of states (9 atoms, 144 k-points, 1,152-point k-mesh for the density of states): 15 s on 16 vCPUs (AMD EPYC).", "Together these used 25 vCPU-minutes."]}}